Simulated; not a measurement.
{"material": "Pnma HfSi(210) on Fd-3m YRh₂(100)", "family": "joints between two conductors", "design": {"substrate": "YRh2", "film": "HfSi", "fit": 1}, "method": "One abrupt interface between two stoichiometric slabs in vacuum, at 0 K, with the film strained to the substrate. Indices are on the axes of each space group's standard setting. Each crystal was relaxed beforehand in r²SCAN+rVV10 in VASP. The learned potential PET-MAD ranked its faces and endings, and with D3 chose the arrangement, and but for magnetic metals and some other magnets set the film's thinning and inner displacements and each slab's far face, which DFT holds as they are. r²SCAN+rVV10 in our DFT code (PAW, 480 eV, dipole correction) relaxed up to 6 Å on each side of the interface, and the same atoms of each slab alone, for up to three pairs of endings. The values are those of the pair with the highest work of separation less the cost of its two cuts, which is the potential's less what the bare slabs gain in DFT.", "check_against_measurements": {"summary": "The works were compared with published values for 30 pairs. The 6 pairs of solid elements, whose values rest on estimated surface energies, were 0.27 J/m² off (root mean square), but the 24 of a metal on a carbide, nitride or boride, mostly measured as liquid drops and then raised by 28% (the median by which the solid metals' calculated surface energies exceed their liquids' measured surface tensions), were 1.3 J/m² too high on average, and their differences hardly beat predicting none (1.15 against 1.26 J/m²). The work functions of 41 faces, nearly all of elements, were 0.31 eV off, and 0.11 eV too low on average. Works between other compounds, and the distance, are unchecked. About a fifth of the library was added after this comparison: most of its magnets, ordered alloys and semimetals, every crystal of over 24 atoms, and those with Pr, Nd or a noble gas.", "properties": {"work of separation": {"bar": "missed, with an error in a change of 1.18 J/m², against a bar of 0.45 and 1.44 for predicting no change", "least_change_taken_as_resolved": "1.45 J/m²"}, "contact potential": {"bar": "missed, with an error in a change of 0.41 eV, against a bar of 0.30 and 0.82 for predicting no change", "least_change_taken_as_resolved": "0.45 eV"}}}, "warnings": ["Nothing tests how far the two crystals would react in time, or whether this interface could be grown. Other faces, endings or oxygen contents can give very different values."], "substrate": {"formula": "YRh2", "space_group": "Fd-3m", "lattice_lengths_A": [7.482, 7.482, 7.482], "face": "(100)", "cells_in_the_ending": 1, "outer_planes_before_relaxing": "Rh₂, Y at 0.9 Å, Rh₂ at 1.9 Å, Y at 2.8 Å", "on_the_relaxed_bare_face": "each element's outermost atom lies at a depth of 0.0 Å for Rh and 0.6 Å for Y", "bare_work_function_eV": 4.32}, "film": {"formula": "HfSi", "space_group": "Pnma", "lattice_lengths_A": [6.853, 3.761, 5.218], "face": "(210)", "cells_in_the_ending": 1, "outer_planes_before_relaxing": "Hf₂Si₂, Hf₂Si₂ at 0.8 Å, Hf₂Si₂ at 2.6 Å", "on_the_relaxed_bare_face": "each element's outermost atom lies at a depth of 0.0 Å for Si and 0.4 Å for Hf", "note": "The lattice lengths are the unstrained crystal's, and the bare levels the strained film's.", "bare_work_function_eV": 4.22}, "fit": "1 cell of HfSi(210) on 2 of YRh₂(100), with [001] along [011], in 56.0 Å² and 82 atoms; the film is strained by +4.0% and +1.4% in the plane and −0.6% along its normal", "values": {"work_of_separation_J_per_m2": 3.68, "shortest_distance_across_A": 2.36, "contact_potential_eV": -0.1}, "standard_errors": {}, "definitions": {"work_of_separation_J_per_m2": "The energy to part the interface into two relaxed slabs, with the film still strained.", "shortest_distance_across_A": "The shortest distance between an atom of the substrate and one of the film.", "contact_potential_eV": "The film's work function less the substrate's, on the bare faces that join."}, "search": ["the learned potential PET-MAD, with D3's dispersion, relaxed 30 placings of 3 pairs of endings, and has a work of separation of 4.13 J/m² for this one", "YRh₂ ends, before relaxing and in one cell of its face, in Rh₂, Y at 0.9 Å, Rh₂ at 1.9 Å, Y at 2.8 Å", "HfSi ends, before relaxing and in one cell of its face, in Hf₂Si₂, Hf₂Si₂ at 0.8 Å, Hf₂Si₂ at 2.6 Å"], "other_endings": ["in the same DFT with YRh₂ ending in Rh, Y at 0.9 Å, Rh₂ at 1.9 Å, Y at 2.8 Å (the cut goes through a plane of Rh₂, and leaves it partly filled, with Rh), which ranks 0.48 J/m² behind: contact potential +0.45 eV and work of separation 3.36 J/m², with a bare work function of 3.77 eV for YRh₂ and Si–Rh nearest across (its joined cell's furthest atom, of Rh, moved 2.24 Å; less sure, for a rearranged joined cell and a rearranged bare slab)", "in the same DFT with YRh₂ ending in Y, Rh₂ at 0.9 Å, Y at 1.9 Å, Rh₂ at 2.8 Å, which ranks 0.57 J/m² behind: contact potential +1.01 eV and work of separation 3.12 J/m², with a bare work function of 3.21 eV for YRh₂ and Si–Rh nearest across (its joined cell's furthest atom, of Y, moved 0.56 Å)"], "bonding": "shortest distance across 2.36 Å (Si–Rh, the film's atom first); contacts within 1.17 times their covalent radii and 0.7 Å of both atoms' shortest: Si–Rh 14.3 per nm² at 2.36–2.71 Å, Hf–Rh 17.9 per nm² at 2.61–3.19 Å, Si–Y 3.6 per nm² at 2.73 Å", "structure": {"cell_A": [[5.29, 0.0, 0.0], [0.0, 10.581, 0.0], [0.0, 0.0, 38.4]], "symbols": "Y Rh Rh Y Rh Rh Y Rh Rh Y Rh Rh Y Rh Rh Y Rh Rh Y Rh Rh Y Rh Rh Y Rh Rh Y Rh Rh Y Rh Rh Y Rh Rh Y Rh Rh Y Rh Rh Si Si Hf Hf Hf Hf Si Si Si Si Hf Hf Hf Hf Si Si Si Si Hf Hf Hf Hf Si Si Si Si Hf Hf Hf Hf Si Si Si Si Hf Hf Hf Hf Si Si", "substrate_atoms": 42, "positions_from_the_learned_potential_A": [[0.0, 2.64, 7.02], [2.65, 1.25, 7.81], [2.65, 4.03, 7.81], [5.29, 10.57, 8.88], [1.32, 2.64, 9.59], [3.95, 2.64, 9.6], [2.64, 0.0, 10.63], [0.0, 3.95, 11.52], [0.0, 1.33, 11.51], [2.65, 2.65, 12.46], [3.97, -0.0, 13.4], [1.32, -0.0, 13.4], [5.29, 2.64, 14.33], [2.64, 1.32, 15.28], [2.65, 3.94, 15.26], [0.08, 10.57, 16.18], [1.31, 2.69, 17.17], [3.92, 2.59, 17.21], [2.78, 10.55, 17.94], [5.21, 3.88, 19.17], [0.1, 1.28, 19.02], [0.0, 7.93, 7.02], [2.65, 6.54, 7.81], [2.65, 9.32, 7.81], [5.29, 5.28, 8.88], [1.32, 7.93, 9.59], [3.95, 7.93, 9.6], [2.64, 5.29, 10.63], [0.0, 9.24, 11.52], [0.0, 6.62, 11.51], [2.65, 7.94, 12.46], [3.97, 5.29, 13.4], [1.32, 5.29, 13.4], [0.0, 7.93, 14.34], [2.65, 6.61, 15.28], [2.64, 9.23, 15.26], [5.22, 5.27, 16.18], [1.37, 7.88, 17.21], [3.99, 7.99, 17.17], [2.51, 5.27, 17.93], [0.09, 9.17, 19.17], [5.18, 6.57, 19.02], [0.56, 2.92, 31.38], [4.74, 8.21, 31.38], [4.61, 0.36, 30.99], [0.68, 5.65, 30.99], [3.29, 3.52, 30.55], [2.01, 8.81, 30.55], [2.02, 1.05, 30.68], [3.28, 6.34, 30.67], [0.64, 0.05, 28.75], [4.65, 5.34, 28.75], [4.61, 8.13, 28.62], [0.68, 2.84, 28.62], [3.33, 0.71, 28.12], [1.96, 6.01, 28.12], [2.05, 8.79, 27.92], [3.24, 3.5, 27.92], [0.59, 7.8, 26.25], [4.71, 2.51, 26.26], [4.63, 5.3, 26.09], [0.66, 0.01, 26.09], [3.31, 8.46, 25.59], [1.99, 3.17, 25.59], [2.07, 5.96, 25.43], [3.23, 0.67, 25.43], [0.67, 4.95, 23.78], [4.63, 10.24, 23.78], [4.61, 2.48, 23.59], [0.69, 7.77, 23.59], [3.44, 5.67, 23.14], [1.86, 0.38, 23.14], [2.07, 3.14, 22.78], [3.23, 8.43, 22.79], [0.32, 2.39, 21.1], [4.96, 7.67, 21.1], [4.3, 10.48, 21.17], [1.0, 5.19, 21.17], [2.92, 2.64, 19.99], [2.37, 7.93, 20.01], [1.66, 0.1, 20.48], [3.63, 5.39, 20.49]], "relaxed_positions_A": [[0.0, 2.64, 7.02], [2.65, 1.25, 7.81], [2.65, 4.03, 7.81], [5.29, 10.57, 8.88], [1.32, 2.64, 9.59], [3.95, 2.64, 9.6], [2.64, 0.0, 10.63], [0.0, 3.95, 11.52], [0.0, 1.33, 11.51], [2.65, 2.65, 12.46], [3.97, 0.0, 13.4], [1.32, 0.0, 13.4], [5.28, 2.64, 14.34], [2.63, 1.32, 15.26], [2.65, 3.96, 15.25], [0.1, 10.57, 16.2], [1.26, 2.7, 17.11], [3.86, 2.57, 17.19], [2.82, 10.55, 18.02], [5.18, 3.93, 19.07], [0.14, 1.35, 19.03], [0.0, 7.93, 7.02], [2.65, 6.54, 7.81], [2.65, 9.32, 7.81], [5.29, 5.28, 8.88], [1.32, 7.93, 9.59], [3.95, 7.93, 9.6], [2.64, 5.29, 10.63], [0.0, 9.24, 11.52], [0.0, 6.62, 11.51], [2.65, 7.94, 12.46], [3.97, 5.29, 13.4], [1.32, 5.29, 13.4], [0.01, 7.93, 14.34], [2.66, 6.61, 15.26], [2.64, 9.25, 15.25], [5.2, 5.28, 16.2], [1.43, 7.86, 17.19], [4.03, 8.0, 17.11], [2.47, 5.26, 18.02], [0.12, 9.22, 19.07], [5.15, 6.64, 19.03], [0.56, 3.01, 31.43], [4.74, 8.3, 31.42], [4.61, 0.45, 31.04], [0.68, 5.74, 31.03], [3.29, 3.61, 30.6], [2.01, 8.9, 30.6], [2.02, 1.14, 30.73], [3.28, 6.43, 30.72], [0.64, 0.14, 28.8], [4.65, 5.43, 28.8], [4.61, 8.22, 28.67], [0.68, 2.93, 28.67], [3.33, 0.8, 28.17], [1.96, 6.1, 28.17], [2.05, 8.89, 27.97], [3.24, 3.59, 27.97], [0.58, 7.89, 26.3], [4.71, 2.6, 26.3], [4.63, 5.39, 26.14], [0.66, 0.11, 26.14], [3.31, 8.55, 25.64], [1.99, 3.26, 25.64], [2.06, 6.05, 25.48], [3.23, 0.76, 25.48], [0.64, 5.01, 23.81], [4.65, 10.3, 23.81], [4.63, 2.52, 23.61], [0.66, 7.81, 23.61], [3.39, 5.69, 23.16], [1.91, 0.4, 23.16], [2.08, 3.16, 22.89], [3.21, 8.45, 22.89], [0.48, 2.31, 21.16], [4.81, 7.6, 21.16], [4.38, 10.37, 21.18], [0.91, 5.08, 21.18], [3.1, 2.65, 20.28], [2.19, 7.94, 20.29], [1.72, 0.17, 20.51], [3.57, 5.46, 20.51]], "largest_force_eV_per_A": 0.075}, "run_times": ["structure search with the learned potential PET-MAD and D3 (82 atoms): 183 s on 16 vCPUs (AMD EPYC).", "r²SCAN+rVV10 relaxation of a slab in our DFT code, 7 runs (40 to 82 atoms): 39 to 226 s each on 16 vCPUs (AMD EPYC, Intel Xeon).", "r²SCAN+rVV10 single point of a slab in our DFT code, 7 runs (40 to 82 atoms): 39 to 213 s each on 16 vCPUs (AMD EPYC, Intel Xeon)."]}